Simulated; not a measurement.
{"property": "binding of a point defect to a dislocation", "host": "GaP", "host_structure": "zinc-blende", "dislocation": "perfect screw dislocation", "burgers_vector": "1/2⟨110⟩, 3.86 Å long", "line": "⟨110⟩", "form": "glide set, reconstructed with a double period, which in r²SCAN lies 0.04 eV/Å above the lowest form found", "defect": "interstitial Ni", "series": ["Interstitials at the perfect screw dislocation (glide set) in GaP, by defect", "Interstitial Ni at the dislocations of GaP, by dislocation"], "definition": "The defect's energy in the perfect crystal less that at its best place found at the core, each over the same cell without it, so that a positive value means attraction. The defect is defined by the atoms added and removed, and may take any shape. The main value has the Fermi level at the middle of each method's own gap, and on each side the charge that HSE06 makes stable there, among those found. The cores' own bands keep their filling.", "cell": "A periodic cell of 576 atoms, 15.4 Å long along the line, has two straight dislocations of opposite sign. Each lies 19 Å from the nearest other, and the cell was strained to cancel its mean stress, except along the line. They were begun undissociated, and the cell is too small for widely split partials. One dislocation takes the defect.", "method": "Plane-wave PAW DFT in our DFT code, at 0 K, with no vibrations or spin–orbit coupling. Every run has a cutoff of 330 eV (the middle of its fade, and below the program's default for many elements) and Gaussian smearing of 0.01 eV. r²SCAN relaxed the structures, at its own lattice. The values in HSE06 and a dielectric-dependent r²SCAN hybrid (10.7% exact exchange, which is 1/ε∞ in r²SCAN) are single points on those. Each supercell's energy follows our DFT code's search for lower electronic states, magnetic ones included. The reference is a perfect supercell of 576 atoms with the same length along the line. Forces are under 0.02 eV/Å, at the k-point (¼, ¼, ¼). Charged cells have Kumagai and Oba's correction, with r²SCAN's static permittivity (a mean of 11.4), and the two cells are aligned by the potential at the atoms farthest from the cores. A charge counts only where our own test finds its carriers bound to the defect, and not spread through the cell or along a core. A carrier that only a hybrid's own relaxation would trap is missed.", "search": "At the core the learned potential PET-OMat made 96 relaxations, from unlike hollows and other places and from random leaps. At each charge of the main search another learned potential relaxed 76 starts. In 200 more in all, the interstitial had changed places with a near atom. DFT relaxed 29 structures: the lowest of those, and at other charges its own lowest and some with a bond opened, and some for their likeness to the crystal's best. The perfect crystal was searched likewise, with 15 in DFT.", "known_errors": "This kind of calculation missed its small check against measurements. In Si, r²SCAN binds neutral O 44% and neutral B 90% more strongly than measured, and neutral Au 53% more weakly, though measurements average over sites. A weaker check of sites, mostly against images of nitride alloys, passed with 9 of 10: in eight cases in GaN, AlN and diamond (four from one experiment) r²SCAN puts the solute on the observed side of the core, as its size alone would, and in GaN it picks the dislocation that gathers more Al, but not the one that gathers more Mg. Binding energies in other hosts, and the charge levels, are unchecked. In 15 repeats, a cell with 1.8 times the atoms changed r²SCAN's binding by 0.025 eV (3%) on average, and by up to 0.08 eV (20%) for a charged dopant in GaAs. In 5, a longer line changed it by 0.016 eV (1%) on average. In 29 random cases, two searches from different seeds, one twice as wide and neither with exchanges of atoms, gave main values within 0.05 eV in 25. For a vacancy and an interstitial in SiC they differed by 0.6 and 0.7 eV (19 and 66%). In 6 cases the energy at some charge differed by over 0.1 eV, so the other charges and the levels are less sure. On 67 bindings in 14 semiconductors, r²SCAN in VASP differed by 0.024 eV (2%) on average, and at most by 0.18 eV (43%), for Cu in InP. That leaves out five in which VASP ended in another spin state, and those in which it gave no value. In 58 tests of r²SCAN, PBEsol and RPBE on small cells, these settings gave forces within 0.5% of those at 600 eV with the default cores.", "charge": {"at_the_core": 0, "in_the_perfect_crystal": 0}, "binding_energy_eV": {"r²SCAN": 1.19, "HSE06": 1.22, "dielectric-dependent r²SCAN hybrid": 1.26}, "agreement": "All find attraction. They span 0.07 eV, or 6% of their mean size.", "by_charge": {"+2": {"r²SCAN at the core": "3 P + 1 Ga at 2.16–2.45 Å, 0.0 μB, but not stable while the clean core is neutral, so the core itself may hold these carriers", "r²SCAN in the perfect crystal": "leaves holes in a band"}, "+1": {"r²SCAN at the core": "3 P + 4 Ga at 2.34–2.68 Å, 1.0 μB, but not stable while the clean core is neutral, so the core itself may hold these carriers", "r²SCAN in the perfect crystal": "3 P + 3 Ga at 2.24–2.48 Å, 1.0 μB"}, "0": {"r²SCAN at the core": "3 P at 2.12–2.35 Å, 0.0 μB", "r²SCAN in the perfect crystal": "3 P + 3 Ga at 2.26–2.43 Å, 0.0 μB", "binding_eV": {"r²SCAN": 1.19, "HSE06": 1.22}}, "−1": {"r²SCAN at the core": "3 P + 1 Ga at 2.17–2.63 Å, 1.0 μB", "r²SCAN in the perfect crystal": "3 P + 1 Ga at 2.17–2.28 Å, 1.0 μB, and metastable, as freeing carriers to a band gains 0.97 eV"}, "−2": {"r²SCAN at the core": "3 P + 1 Ga at 2.11–2.24 Å, 0.0 μB", "r²SCAN in the perfect crystal": "3 P + 1 Ga at 2.14–2.24 Å, 0.0 μB, and metastable, as freeing carriers to a band gains 0.79 eV"}}, "charge_levels": {"about": "Transitions between the charges that count, in eV above the perfect crystal's valence edge, so with no shallow, hydrogen-like ones. HSE06 has only the charges that r²SCAN makes stable, or nearly so, in or near its gap, at the core or in the crystal. The core's are given only within the window in which the clean core stays neutral, as judged by the clean array's bands and by opening a bond to trap two carriers. Here it's narrowed by a deeper trap, which separate runs found by relaxing a guest's charged form without the guest.", "r²SCAN": {"crystal's_gap": 1.85, "in_the_perfect_crystal": {"+1/0": 0.22}, "window": [0.16, 1.29], "at_the_core": {"0/−2": 1.21}, "binding_eV_with_the_Fermi_level_at_the_window's_ends": [1.13, 1.36]}, "HSE06": {"crystal's_gap": 2.23, "in_the_perfect_crystal": {"+1/0": 0.7}, "window": [0.4, 1.68], "at_the_core": {"0/−1": 1.44}, "binding_eV_with_the_Fermi_level_at_the_window's_ends": [0.92, 1.45]}}, "by_place": {"about": "r²SCAN's binding at each unlike place that it relaxed, with the charge 0 there and in the perfect crystal.", "columns": ["x from the core's middle (Å)", "y", "the clean site's volume (% over the crystal's)", "nearest atoms", "binding (eV)"], "rows": [[-0.9, 0.1, 4.0, "3 P at 2.12–2.35 Å", 1.19], [-0.2, -1.8, 3.5, "3 P + 2 Ga at 2.15–2.56 Å", 0.96], [-1.6, 0.8, 3.2, "3 P + 3 Ga at 2.21–2.56 Å", 0.66], [-1.4, -1.3, 2.3, "3 P + 3 Ga at 2.18–2.45 Å", 0.61]]}, "structures_in_r²SCAN": {"about": "Of the main states. Atoms are given in Å from the guest, with z along the line, and at the core y normal to {111}. The crystal's nearest neighbours are 2.36 Å apart. An interstitial's clean site is the six nearest atoms of the clean cell. A Löwdin charge depends on its basis, and suits only a comparison of the two places.", "clean_core": {"period_ang": 7.71, "in_7.71_ang_of_line": {"rings_of_3_4_5_or_7_atoms": {"5": 4, "7": 8}, "atoms_without_their_four_usual_neighbours": {"Ga bonded to 1 Ga and 3 P": 2, "P bonded to 3 Ga and 1 P": 2}}, "shortest_and_longest_bonds_ang": {"Ga–P": [2.3, 2.52], "P–P": [2.3, 2.3], "Ga–Ga": [2.62, 2.62]}, "least_and_greatest_bond_angle_deg": [91, 127]}, "at_the_core": {"ang_from_the_core's_middle": 0.9, "clean_site's_Voronoi_volume_percent_over_the_crystal's": 4.0, "electron's_potential_energy_at_the_clean_site_over_the_far_atoms'_eV": -0.07, "nearest_atoms": "3 P at 2.12–2.35 Å", "host_atoms_that_moved_over_0.3_bonds": 0, "Lowdin_charge_e": 0.58, "moment_added_to_the_cell_muB": 0.0, "atoms": ["Ni 0.00 0.00 0.00", "P 1.46 -0.52 -1.44", "P 1.35 -0.47 1.64", "P -1.98 -0.24 -1.25", "Ga 0.06 0.75 -2.72", "Ga -0.20 0.57 2.99", "P -0.07 2.77 1.87", "Ga -3.33 0.52 0.53", "Ga -2.05 -2.60 -0.82", "P -2.32 -0.31 2.55", "Ga 1.31 -2.79 1.72", "P -0.02 2.99 -2.10", "Ga 1.32 -2.78 -2.08", "Ga -1.17 3.59 -0.04", "P -0.92 -3.46 1.21", "Ga 3.57 0.43 -1.29", "Ga 3.43 0.41 2.42"]}, "in_the_perfect_crystal": {"nearest_atoms": "3 P + 3 Ga at 2.26–2.43 Å", "host_atoms_that_moved_over_0.3_bonds": 0, "Lowdin_charge_e": 0.52, "moment_added_to_the_cell_muB": 0.0, "relaxation_volume_from_the_cell's_pressure_ang3": 6.0, "atoms": ["Ni 0.00 0.00 0.00", "P -0.36 1.07 1.96", "P -0.36 1.07 -1.96", "P 0.77 -2.12 0.00", "Ga -0.40 -1.35 1.98", "Ga -1.55 1.87 0.00", "Ga -0.40 -1.35 -1.98", "P 2.96 1.05 0.00", "Ga 1.87 1.85 1.94", "Ga 1.87 1.85 -1.94", "Ga 2.99 -1.32 0.00", "P -2.62 -2.12 1.94", "P -2.62 -2.12 -1.94", "P -3.74 1.05 0.00", "Ga -3.71 -1.31 0.00"]}}, "run_times": ["r²SCAN relaxation of the host alone in the dipole's cell, with a search for lower electronic states, in our DFT code (576 atoms): 46 s on one H200.", "a search of a defect's sites and shapes, with the learned potential PET-OMat, 2 runs (576 atoms): 198 to 297 s each on 16 vCPUs (AMD EPYC, Intel Xeon).", "r²SCAN relaxation of the defect in the dipole's cell, with a search for lower electronic states, in our DFT code, 29 runs (577 atoms): 67 to 156 s each on one H100.", "relaxations with a learned potential, and not DFT, 16 runs (577 atoms): 7 to 20 s each on one shared H100.", "r²SCAN relaxation of the host after the guest has left, in the dipole's cell, with a search for lower electronic states, in our DFT code, 4 runs (576 atoms): 47 to 58 s each on one H100.", "HSE06 single point of the defect in the dipole's cell, with a search for lower electronic states, in our DFT code, 5 runs (577 atoms): 152 to 1,036 s each on one H100.", "HSE06 single point of the host alone in the dipole's cell, with a search for lower electronic states, in our DFT code (576 atoms): 79 s on one H200.", "r²SCAN relaxation of carriers that the clean core traps, in the dipole's cell, with a search for lower electronic states, in our DFT code, 4 runs (576 atoms): 43 to 82 s each on one H200.", "HSE06 single point of carriers that the clean core traps, in the dipole's cell, with a search for lower electronic states, in our DFT code (576 atoms): 101 s on one H100.", "HSE06 single point of carriers that the clean core traps, in the dipole's cell, with a search for lower electronic states, in our DFT code, 2 runs (576 atoms): 78 to 92 s each on one H200.", "dielectric-dependent r²SCAN hybrid single point of the defect in the dipole's cell, with a search for lower electronic states, in our DFT code (577 atoms): 303 s on one H100.", "dielectric-dependent r²SCAN hybrid single point of the host alone in the dipole's cell, with a search for lower electronic states, in our DFT code (576 atoms): 114 s on one H200.", "r²SCAN relaxation of the host alone in the perfect supercell, with a search for lower electronic states, in our DFT code (576 atoms): 35 s on one H200.", "r²SCAN relaxation of the defect in the perfect supercell, with a search for lower electronic states, in our DFT code, 9 runs (577 atoms): 55 to 175 s each on one H200.", "r²SCAN relaxation of the defect in the perfect supercell, with a search for lower electronic states, in our DFT code, 6 runs (577 atoms): 59 to 126 s each on one H100.", "HSE06 single point of the defect in the perfect supercell, with a search for lower electronic states, in our DFT code, 2 runs (577 atoms): 114 to 336 s each on one H200.", "HSE06 single point of the host alone in the perfect supercell, with a search for lower electronic states, in our DFT code (576 atoms): 79 s on one H200.", "dielectric-dependent r²SCAN hybrid single point of the defect in the perfect supercell, with a search for lower electronic states, in our DFT code (577 atoms): 140 s on one H200.", "dielectric-dependent r²SCAN hybrid single point of the host alone in the perfect supercell, with a search for lower electronic states, in our DFT code (576 atoms): 112 s on one H200."]}